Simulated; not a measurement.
{"molecule": "Se(tBu)Cl", "what": "The cross section and rate for the ionisation of (tert-butyl)chloroselenium by electrons, with its polarisability, in the gas", "formula": "C4H9ClSe", "ligands": {"tBu": "tert-butyl"}, "about": "Each species is calculated as one molecule in vacuum, in its lowest form found. Molecules are chosen to fill series, and some have never been made.", "series": ["The ions of M(tBu)Cl, in the gas", "The ions of SeClX, in the gas", "The ions of Se(tBu)X, in the gas", "The ions of Se(tBu)₂₋ₙClₙ, in the gas"], "method": {"structure": "The lowest form found of the neutral, a singlet, from starts that the learned potential OrbMol-v2 proposed. It was relaxed in ωB97X-D3(BJ), in PySCF.", "cross_section": "The binary-encounter-Bethe (BEB) model of Kim and Rudd (Phys. Rev. A 50, 3954), a formula with no fitted constant, on the binding and kinetic energies of Hartree–Fock orbitals from PySCF 2.15.1. Those are in def2-TZVP. The level with the largest share (95%) of the orbital that ωB97X-D3(BJ)'s ion lacks is moved to ωB97M-V's vertical ionisation energy, as is any that lies above that, and the others keep Hartree–Fock's energies, which are often too deep. The rates depend strongly on those levels, so they're rougher than the peak. It's the total over all the ions that a collision gives, but leaves out excitation followed by autoionisation. Orbitals of like energies are listed together. Atoms beyond Ne have that basis uncontracted, and SBKJC core potentials, after Huo and Kim (Chem. Phys. Lett. 319, 576). Ionisation from those cores is left out.", "on_G₀W₀'s_levels": "The same sum, on ωB97X-D3(BJ)'s orbitals in that basis, with their binding energies from PySCF's G₀W₀ (density-fitted, by analytic continuation), and with no level moved. Each estimates a band of the photoelectron spectrum, without spin–orbit coupling, though beyond about 20 eV a real band often breaks up into satellites. Levels that DFT puts deeper than 40 eV only keep DFT's energies, and are marked so. A level's make-up is Löwdin's, in the free atoms' orbitals.", "dipole_and_polarisability": "ωB97M-V without its VV10 term, in PySCF, with all electrons in x2c-TZVPPall and diffuse functions. The polarisability is the electronic part alone, from the dipole in small static fields."}, "checks_against_measurements": ["On 13 measured peak cross sections of main-group molecules (etchants, CO2 and halides of Si, Ga, Ge and Sn), BEB on Hartree–Fock's levels is off by a mean of 1.54 Å² (20.6%), and it misses the limits that were set beforehand (20% in values, 50% in their differences, and 85% of those with the right sign). Its mean signed error is -9.8%, and its largest is 3.71 Å². Its differences between related molecules are 38% off, and 10 of the 11 that are clearly not zero have the right sign. On those 13, BEB on G₀W₀'s levels is off by 22.7%, and misses the limits too. On 7 more (alcohols, oxides of nitrogen and C2H2), which are too few to judge, the two are off by 12.5% and 20.6%, or 16.1% and 19.5% with a rough value for SiMe4.", "The rates, and the cross sections away from the peak, aren't checked.", "On 240 measured photoelectron bands up to 20 eV, of 50 small closed-shell molecules with no metal (matched in order), G₀W₀ is off by a mean of 0.24 eV (1.6%) and at most 1.0 eV, which passes the limit of 3% that was set beforehand. On 58 measured first bands of closed shells, many with heavy atoms, G₀W₀ is off by a mean of 0.15 eV (1.3%) and at most 0.5 eV, which passes the limit of 3% that was set beforehand. Radicals' aren't checked.", "On 16 measured polarisabilities (of hydrides, halides, three metallocenes and OsO4), ωB97M-V is off by a mean of 0.31 Å³ (3.6%), which passes the limit of 6% that was set beforehand, as do its trends. It had no case like this one, so this counts as unchecked."], "vertical_ionisation_energy_eV": {"ωB97M-V": 8.51, "PBE0-D3(BJ)": 8.38, "r²SCAN-D4": 8.32, "B2GP-PLYP-D3(BJ)": 8.47, "CCSD(T)": 8.57}, "Hartree–Fock_orbitals_[binding_eV,kinetic_eV,electrons]": [[9.0, 19.9, 2, "moved to the ionisation energy"], [11.0, 25.8, 2], [13.1, 26.1, 6], [13.5, 32.0, 2], [13.8, 26.9, 2], [14.4, 28.4, 2], [15.2, 25.8, 4], [16.8, 26.0, 4], [17.1, 22.5, 2], [20.1, 32.8, 2], [24.2, 18.5, 2], [25.8, 34.8, 4], [29.6, 21.9, 2], [30.8, 24.6, 2], [306.0, 435.9, 8]], "BEB_cross_section_Å²": {"10 eV": 0.389, "12 eV": 1.01, "15 eV": 2.63, "20 eV": 6.58, "30 eV": 12.2, "50 eV": 16.8, "70 eV": 17.6, "100 eV": 16.9, "200 eV": 13.1, "500 eV": 7.54, "1000 eV": 4.53}, "its_peak": {"eV": 70, "Å²": 17.6}, "BEB_rate_coefficient_for_Maxwellian_electrons_m³_per_s": {"kT = 2 eV": {"value": 5.7e-16, "with_the_methods'_highest_and_lowest_ionisation_energies": [5.5e-16, 6.3e-16]}, "kT = 3 eV": {"value": 4e-15, "with_the_methods'_highest_and_lowest_ionisation_energies": [4e-15, 4.3e-15]}, "kT = 5 eV": {"value": 2.5e-14, "with_the_methods'_highest_and_lowest_ionisation_energies": [2.4e-14, 2.5e-14]}, "kT = 10 eV": {"value": 1.2e-13, "with_the_methods'_highest_and_lowest_ionisation_energies": [1.2e-13, 1.3e-13]}}, "on_G₀W₀'s_levels": {"G₀W₀_levels_[binding_eV,kinetic_eV,electrons,make-up]": [[8.6, 20.5, 2, "78% Se 4p"], [10.5, 26.7, 2, "34% Cl 3p, 28% Se 4p"], [12.1, 24.6, 2, "69% Cl 3p"], [12.2, 27.2, 2, "40% Cl 3p, 31% C 2p"], [12.5, 31.4, 4, "55% C 2p"], [13.1, 25.2, 2, "36% Cl 3p, 23% C 2p"], [13.6, 29.1, 2, "57% C 2p, 40% H 1s"], [14.3, 25.8, 4, "55% C 2p, 32% H 1s"], [15.6, 26.5, 4, "66% C 2p, 26% H 1s"], [16.0, 23.0, 2, "54% C 2p, 21% H 1s"], [18.2, 34.1, 2, "32% C 2p, 25% C 2s"], [21.3, 19.2, 2, "45% Se 4s"], [22.8, 35.4, 4, "48% C 2s, 32% H 1s"], [25.4, 25.5, 2, "43% Cl 3s, 33% C 2s"], [26.3, 21.2, 2, "30% C 2s, 30% Cl 3s"], [280.0, 435.5, 8, "99% C 1s", "DFT's"]], "BEB_cross_section_Å²": {"10 eV": 0.345, "12 eV": 1.02, "15 eV": 3.26, "20 eV": 7.83, "30 eV": 14.1, "50 eV": 18.9, "70 eV": 19.6, "100 eV": 18.7, "200 eV": 14.4, "500 eV": 8.2, "1000 eV": 4.92}, "its_peak": {"eV": 68, "Å²": 19.6}, "BEB_rate_coefficient_for_Maxwellian_electrons_m³_per_s": {"kT = 2 eV": 6.3e-16, "kT = 3 eV": 4.7e-15, "kT = 5 eV": 2.9e-14, "kT = 10 eV": 1.4e-13}, "agreement": "Its first level, at 8.61 eV, is 1% above ωB97M-V's vertical ionisation energy. Its peak is 11% above that on Hartree–Fock's levels, and its rate at kT = 3 eV is 16% above theirs."}, "in_ωB97M-V": {"dipole_moment_D": 2.65, "mean_polarisability_Å³": 14.0}, "atoms_in_ωB97X-D3(BJ)_Å": "Se 0.000 0.000 0.000; C 2.034 -1.751 0.541; C 0.565 -1.877 0.119; C 0.439 -2.552 -1.245; C -0.255 -2.604 1.182; H 2.469 -2.758 0.643; H 2.134 -1.241 1.512; H 2.626 -1.203 -0.209; H -0.607 -2.561 -1.586; H 1.045 -2.034 -2.003; H 0.784 -3.598 -1.175; H 0.088 -3.649 1.264; H -1.323 -2.614 0.919; H -0.146 -2.122 2.166; Cl -2.057 -0.280 -0.594", "run_times": ["ωB97X-D3(BJ) relaxations of a neutral species, with its vibrations, and its single points in four functionals and with spin–orbit coupling, and its ions at that structure, its Hartree–Fock orbitals and its dipole in small fields, in PySCF (15 atoms): 665 s on 8 vCPUs (AMD EPYC).", "ωB97X-D3(BJ) single points of a neutral and its cation, with the neutral's Hartree–Fock orbitals and G0W0 levels, in PySCF (15 atoms): 121 s on 4 vCPUs (Intel Xeon)."]}